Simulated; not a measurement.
{"formula": "Zr5NbZn4", "space_group": "P4/mmm", "property": "optical response and colour of a metal", "method": {"name": "r²SCAN", "program": "dft", "known_error": "In our tests on 21 metals, its reflectance near 633 nm missed the measured one by 4 percentage points in the median, but by 19 to 28 in copper, TiN and AuAl₂, and in an earlier test by 38 in VN."}, "notes": ["The spectrum is that of independent particles, without local fields or spin–orbit coupling. The free electrons' damping isn't calculated, but taken as 0.1 eV. The transitions between bands are smeared by 0.1 eV, and their lifetimes, which would smooth peaks and dips, are left out.", "A reflectance is a flat surface's at normal incidence, and the colour is that of its mirror reflection in daylight. They and ε are means over polarisations. The film is free-standing and has that mean ε, and the sunlight is AM1.5G. The sphere is far smaller than the wavelength, and a value for a range is a mean over photon energy.", "The lowest plasmon is taken as the first energy at which ε₁ rises through zero with an ε₂ under 2, or under 5 if that zero is sharp. The strongest peak of energy loss can lie far higher. Over 8 eV ε₁ often grazes zero, so the plasmon can be many eV wide, and another zero could have counted. Its energy hasn't been tested against measurement."], "values": {"unscreened_plasma_energy_of_free_electrons_eV": 3.38, "least_unscreened_plasma_energy_over_polarisations_eV": 2.08, "polarisation_of_plasmon_and_onset": "across c", "lowest_plasmon_eV": 15.89, "interband_onset_eV": null, "reflectance_percent": {"450 nm": 55, "550 nm": 53, "633 nm": 53, "650 nm": 53}, "permittivity_at_633_nm": {"ε1": 4.3, "ε2": 22}, "interband_ε2": {"0.5 eV": 56, "0.75 eV": 42, "1 eV": 37, "1.25 eV": 26, "1.5 eV": 21, "2 eV": 22, "3 eV": 16, "5 eV": 8.2}, "colour_CIELAB": {"L*": 78, "a*": -1, "b*": -1, "C*": 1}, "sunlight_absorbed_by_an_opaque_piece_percent": 43, "daylight_through_a_10_nm_film_percent": 20, "width_of_hyperbolic_range_eV": 0.0, "absorption_of_a_small_sphere_in_water_um2_per_um3": {"400 to 700 nm": 13, "700 to 1350 nm": 5.5}, "mean_interband_ε2_from_800_to_2500_nm": 35}, "structure": {"cell": {"a": 3.37, "c": 16.598}, "sites": [["Zr", "1a", 0, 0, 0], ["Zr", "2g", 0, 0, 0.1976], ["Zr", "2g", 0, 0, 0.3968], ["Nb", "1d", 0.5, 0.5, 0.5], ["Zn", "2h", 0.5, 0.5, 0.0984], ["Zn", "2h", 0.5, 0.5, 0.2967]], "relaxed_in": "r²SCAN", "starting_structure": "a calculated one from the Alexandria database"}, "ground_state": {"method": "r²SCAN", "program": "dft", "energy_above_hull_meV_per_atom": 29, "magnetic_order": "none"}, "notes_on_the_results": {"notes": ["The free electrons' plasma energy is 3.38 eV (3.9 across c and 2.1 along c). The plasmon is given for light polarised across c, where the crystal conducts best. That polarisation's ε₁ first rises through zero at 1.47 eV, but with an ε₂ of 21 that is too damped to count as a plasmon. The lowest zero that is sharp, or has little loss, is the plasmon at 15.89 eV.", "Up to 8 eV, the mean ε₂ of the transitions between bands has a local peak of 6.9 at 7.6 eV. For light polarised across c, the ε₂ of the transitions between bands is already over 1 at 0.3 eV, the lowest energy that is looked at, so no onset is given. A clear window, in which it stays under 1 just above the plasmon, is looked for only where the plasmon lies under 5 eV.", "The absorption of a small sphere of it in water has no strong, clear peak between 0.5 and 5 eV, but rises to 64 μm² per μm³ by 5 eV. The sphere's plasmon needs ε₁ near −3.5 and a small ε₂.", "From 0.37 eV to 1.46 eV, ε₁ is negative for one polarisation and positive for another, and that is the widest of several such stretches. But to count as hyperbolic it has to be larger in size than ε₂ in both, and no such range is 0.05 eV wide. Within that stretch it comes nearest at 1.16 eV, where ε is −10 + 29i across c and 8.6 + 31i along c."]}, "run_times": {"this_property": ["r²SCAN single point with independent-particle optics (10 atoms, 324 k-points, 162-point k-mesh for the optics, 147 bands, k·p interpolation between the k-points): 80 s on 4 vCPUs (AMD EPYC)."]}}